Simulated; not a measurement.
{"formula": "Y5IrIn4", "space_group": "P4/mmm", "property": "Mössbauer parameters", "of": {"nucleus": "193Ir"}, "method": {"name": "r²SCAN", "program": "dft", "known_error": "These runs use the DFT code's usual PAW data, as the ground state did."}, "notes": ["The hyperfine field rests on the calculated magnetic order, leaves out its orbital and dipolar parts, which can be as large, and isn't given as a value. It has hardly been tested at this nucleus, and may be several times off.", "Spin–orbit coupling is left out, which can move the gradients at and beside Ir and In. In our tests it moved some heavy elements' by next to nothing, and Bi's in Bi₂Se₃ by over half.", "The gradients are those of the magnetic state, whose order, uneven filling of the orbitals or slight distortion can give a site a gradient or an asymmetry that the structure's symmetry forbids."], "caution": "The crystal's structure or ground state is in some doubt; see the notes after the results.", "structure": {"cell": {"a": 3.463, "c": 21.005}, "sites": [["Y", "1a", 0, 0, 0], ["Y", "2g", 0, 0, 0.209], ["Y", "2g", 0, 0, 0.4208], ["Ir", "1d", 0.5, 0.5, 0.5], ["In", "2h", 0.5, 0.5, 0.1043], ["In", "2h", 0.5, 0.5, 0.3117]], "relaxed_in": "r²SCAN", "starting_structure": "a calculated one from the Alexandria database"}, "values": {"sites": {"Ir": {"isomer_shift_mm_per_s": 1.65, "quadrupole_splitting_mm_per_s": 1.08, "Vzz_1e21_V_per_m2": 6.98, "asymmetry": 0, "Vzz_axis": "along c", "contact_hyperfine_field_T": null}}}, "ground_state": {"method": "r²SCAN", "program": "dft", "energy_above_hull_meV_per_atom": 34, "magnetic_order": "ferrimagnetic", "kind_of_order_is_decided_in_this_method": false}, "notes_on_the_results": {"notes": ["The parameters are for atoms at rest. Velocities are for the γ ray of 73 keV. The splitting has the sign of eQVzz, for the ground level's tabulated quadrupole moment Q of +751 mb (Stone, IAEA, INDC(NDS)-0833, 2021).", "At Ir, a coarser mesh of k-points changes the quadrupole splitting by 0.08 mm/s.", "At Ir the calculation gives a contact hyperfine field of size 2.0 T.", "By Löwdin's projections in the DFT code, Ir's d orbitals hold 8.13 electrons, and dxy + dx²−y² − (dxz + dyz)/2 − dz² is −0.06, with z along the axis of Vzz. These counts move charge from anions to cations, so they compare only between sites with like neighbours, and to about 0.03 electron. A positive imbalance makes Vzz more positive, but uneven p orbitals, which aren't counted, often outweigh it.", "The isomer shift is against Ir metal, from the density at the nucleus by a straight line that is fitted to the measured shifts of 7 sites. So few sites make the known error itself unsure, and five of them are complex ions, which we calculated in salts of our own choice.", "The remaining notes are on the crystal's structure and ground state.", "The magnetic order is undecided, since the lowest states are too close to rank with confidence. DFT often gives a metal weak moments that the real one lacks, so this one's may not be real."]}, "run_times": {"this_property": ["r²SCAN single point with electric field gradients (10 atoms, 1,734 k-points, spin-polarised): 4.1 min on 16 vCPUs (Intel Xeon).", "r²SCAN single point with electric field gradients on a coarser k-mesh as a check (10 atoms, 784 k-points, spin-polarised): 2.1 min on 4 vCPUs (Intel Xeon).", "r²SCAN single point (10 atoms, 392 k-points, spin-polarised): 40 s on 16 vCPUs (AMD EPYC).", "Together these used 85 vCPU-minutes."]}}